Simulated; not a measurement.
{"formula": "K3TlCl6", "space_group": "P2_1/c", "property": "electric field gradients and quadrupole couplings", "method": {"name": "r²SCAN+rVV10", "program": "dft", "known_error": "In our tests on 74 crystals, 83 quadrupole couplings of various elements lay typically 10% from the measured ones, and within 25% four times in five, though small ones can be far off."}, "notes": ["The gradients are for atoms at rest. Vzz is the tensor's principal value of largest size. A coupling is the size of eQVzz/h, for the isotope's tabulated quadrupole moment Q (Stone, IAEA, INDC(NDS)-0833, 2021). A site's number counts its element's sites in the structure's order.", "Spin–orbit coupling is left out, which can move the gradients at and beside Tl. In our tests it moved some heavy elements' by next to nothing, and Bi's in Bi₂Se₃ by over half.", "We haven't compared a gradient at Tl with measurement, so the known error doesn't cover it.", "The remaining notes are on the crystal's structure and ground state.", "The gap of a halide in r²SCAN+rVV10 is typically 25 to 35% too narrow, by our tests."], "caution": "Some of these results are doubtful; see the notes after them.", "values": {"sites": {"K1": {"Vzz_1e21_V_per_m2": 0.64, "asymmetry": 0.44, "isotope": "39K", "quadrupole_coupling_size_MHz": 0.929, "highest_NQR_line_MHz": 0.479}, "K2": {"Vzz_1e21_V_per_m2": -1.02, "asymmetry": 0.94, "isotope": "39K", "quadrupole_coupling_size_MHz": 1.49, "highest_NQR_line_MHz": 0.846}, "Tl": {"Vzz_1e21_V_per_m2": 3.73, "asymmetry": 0.38}, "Cl1": {"Vzz_1e21_V_per_m2": 12.9, "asymmetry": 0.05, "Vzz_axis": "towards a neighbouring Tl", "isotope": "35Cl", "quadrupole_coupling_size_MHz": 25.4, "highest_NQR_line_MHz": 12.7}, "Cl2": {"Vzz_1e21_V_per_m2": 12.7, "asymmetry": 0.13, "Vzz_axis": "towards a neighbouring Tl", "isotope": "35Cl", "quadrupole_coupling_size_MHz": 25.1, "highest_NQR_line_MHz": 12.6}, "Cl3": {"Vzz_1e21_V_per_m2": 13.4, "asymmetry": 0.12, "Vzz_axis": "towards a neighbouring Tl", "isotope": "35Cl", "quadrupole_coupling_size_MHz": 26.5, "highest_NQR_line_MHz": 13.3}}}, "structure": {"cell": {"a": 7.176, "b": 7.871, "c": 12.504, "beta": 123.5}, "sites": [["K", "2a", 0, 0, 0], ["K", "4e", 0.2126, 0.0877, 0.7478], ["Tl", "2d", 0.5, 0, 0.5], ["Cl", "4e", 0.1471, 0.1696, 0.4448], ["Cl", "4e", 0.2699, 0.716, 0.4286], ["Cl", "4e", 0.4017, 0.0509, 0.2698]], "relaxed_in": "r²SCAN+rVV10", "starting_structure": "a calculated one from the Open Quantum Materials Database"}, "ground_state": {"method": "r²SCAN+rVV10", "program": "dft", "energy_above_hull_meV_per_atom": 16, "magnetic_order": "none"}, "notes_on_the_results": {"notes": ["By Löwdin's projections, Cl1's p orbital along the axis of Vzz holds 1.70 electrons, and the two across it 1.94 each on average; Cl2's p orbital along the axis of Vzz holds 1.71 electrons, and the two across it 1.94 each on average; Cl3's p orbital along the axis of Vzz holds 1.69 electrons, and the two across it 1.94 each on average. These counts move charge from anions to cations, so they compare only between sites with like neighbours, and to about 0.03 electron. In our tests such counts followed large changes of a gradient, but not always those of about 10%.", "Where the asymmetry is near 1, Vzz's sign and axis say little.", "The remaining notes are on the crystal's structure and ground state.", "The crystal lies 16 meV per atom above another structure of this formula, one built by analogy with a form of K₃YCl₆, in space group P2_1/c too but with its atoms arranged differently."]}, "run_times": {"this_property": ["r²SCAN+rVV10 single point with electric field gradients (20 atoms, 72 k-points): 22 s on 16 vCPUs (Intel Xeon).", "r²SCAN+rVV10 single point (20 atoms, 72 k-points): 11 s on 16 vCPUs (AMD EPYC).", "Together these used 8.8 vCPU-minutes."]}}